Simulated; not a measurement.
{"formula": "Pd8AgGa2", "space_group": "C2/m", "property": "electric field gradients and quadrupole couplings", "method": {"name": "r²SCAN", "program": "our DFT code", "known_error": "In our tests on 74 crystals, 83 quadrupole couplings of various elements lay typically 10% from the measured ones, and within 25% four times in five, though small ones can be far off."}, "notes": ["The gradients are for atoms at rest. Vzz is the tensor's principal value of largest size. A coupling is the size of eQVzz/h, for the isotope's tabulated quadrupole moment Q (Stone, IAEA, INDC(NDS)-0833, 2021). A site's number counts its element's sites in the structure's order."], "caution": "Some of these results are doubtful; see the notes after them.", "structure": {"cell": {"a": 17.477, "b": 2.869, "c": 6.873, "beta": 104.61}, "sites": [["Pd", "4i", 0.0947, 0, 0.7246], ["Pd", "4i", 0.1801, 0, 0.4394], ["Pd", "4i", 0.3425, 0, 0.922], ["Pd", "4i", 0.4552, 0, 0.6394], ["Ag", "2a", 0, 0, 0], ["Ga", "4i", 0.2816, 0, 0.2302]], "relaxed_in": "r²SCAN", "starting_structure": "a calculated one from the Alexandria database"}, "values": {"sites": {"Pd1": {"Vzz_1e21_V_per_m2": 4.33, "asymmetry": 0.28, "isotope": "105Pd", "quadrupole_coupling_size_MHz": 69.2, "highest_NQR_line_MHz": 20.4}, "Pd2": {"Vzz_1e21_V_per_m2": 3.15, "asymmetry": 0.12, "isotope": "105Pd", "quadrupole_coupling_size_MHz": 50.3, "highest_NQR_line_MHz": 15.0}, "Pd3": {"Vzz_1e21_V_per_m2": 8.01, "asymmetry": 0.11, "isotope": "105Pd", "quadrupole_coupling_size_MHz": 128, "highest_NQR_line_MHz": 38.2}, "Pd4": {"Vzz_1e21_V_per_m2": 1.71, "asymmetry": 0.1, "isotope": "105Pd", "quadrupole_coupling_size_MHz": 27.4, "highest_NQR_line_MHz": 8.19}, "Ag": {"Vzz_1e21_V_per_m2": -3.25, "asymmetry": 0.1}, "Ga": {"Vzz_1e21_V_per_m2": -6.72, "asymmetry": 0.44, "Vzz_axis": "at 27° to its shortest bond (to Pd)", "isotope": "69Ga", "quadrupole_coupling_size_MHz": 27.8, "highest_NQR_line_MHz": 14.3}}}, "ground_state": {"method": "r²SCAN", "program": "our DFT code", "energy_above_hull_meV_per_atom": 60, "magnetic_order": "none"}, "notes_on_the_results": {"notes": ["By Löwdin's projections, Ga's p orbital along the axis of Vzz holds 0.80 electrons, and the two across it 0.65 each on average. These counts move charge from anions to cations, so they compare only between sites with like neighbours, and to about 0.03 electron. In our tests an imbalance of under 0.2 electron followed the gradient poorly.", "The gradient at Pd1, Pd2, Pd3 and Pd4 is what is left of large parts that cancel. In our repeats of gradients over 0.3 × 10²¹ V/m² that passed our other checks, our DFT code's and VASP's sizes differed by over a quarter at 3 of 36 sites of Pd and 12 of 55 of Pt.", "At Pd1, Pd2, Pd3, Pd4 and Ag, a coarser mesh of k-points may change the gradient by up to a quarter, or by 0.04 × 10²¹ V/m² where it is small."]}, "run_times": {"this_property": ["Our DFT code, r²SCAN single point with electric field gradients, 2 runs (11 atoms): 19 s (560 k-points) and 53 s (1,440 k-points) on 16 vCPUs (Intel Xeon).", "Our DFT code, r²SCAN single point (11 atoms, 560 k-points): 27 s on 16 vCPUs (Intel Xeon).", "Together these used 26 vCPU-minutes."]}}